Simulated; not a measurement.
{"formula": "Ru4Al3Si", "space_group": "P4/mmm", "property": "optical response and colour of a metal", "method": {"name": "r²SCAN", "program": "dft", "known_error": "In our tests on 21 metals, its reflectance near 633 nm missed the measured one by 4 percentage points in the median, but by 19 to 28 in copper, TiN and AuAl₂, and in an earlier test by 38 in VN."}, "notes": ["The spectrum is that of independent particles, without local fields or spin–orbit coupling. The free electrons' damping isn't calculated, but taken as 0.1 eV. The transitions between bands are smeared by 0.1 eV, and their lifetimes, which would smooth peaks and dips, are left out.", "A reflectance is a flat surface's at normal incidence, and the colour is that of its mirror reflection in daylight. They and ε are means over polarisations. The film is free-standing and has that mean ε, and the sunlight is AM1.5G. The sphere is far smaller than the wavelength, and a value for a range is a mean over photon energy. The dip is the lowest clear local minimum from 390 to 750 nm, and its place is only rough.", "The lowest plasmon is taken as the first energy at which ε₁ rises through zero with an ε₂ under 2, or under 5 if that zero is sharp. The strongest peak of energy loss can lie far higher."], "values": {"unscreened_plasma_energy_of_free_electrons_eV": 6.95, "least_unscreened_plasma_energy_over_polarisations_eV": 5.97, "polarisation_of_plasmon_and_onset": "across c", "lowest_plasmon_eV": 1.99, "interband_onset_eV": null, "width_of_clear_window_above_plasmon_eV": 0.0, "reflectance_percent": {"450 nm": 36, "550 nm": 25, "633 nm": 30, "650 nm": 38}, "permittivity_at_633_nm": {"ε1": -0.43, "ε2": 3.7}, "dip_in_reflectance": {"wavelength_nm": 590, "reflectance_percent": 22}, "interband_ε2": {"0.5 eV": 32, "0.75 eV": 8.7, "1 eV": 4.1, "1.25 eV": 2.6, "1.5 eV": 1.9, "2 eV": 3.2, "3 eV": 11, "5 eV": 6.8}, "plasmonic_quality_−ε1/ε2_at_633_nm": 0.12, "colour_CIELAB": {"L*": 58, "a*": 6, "b*": -14, "C*": 15}, "sunlight_absorbed_by_an_opaque_piece_percent": 37, "daylight_through_a_10_nm_film_percent": 58, "width_of_hyperbolic_range_eV": 0.0, "absorption_of_a_small_sphere_in_water_um2_per_um3": {"400 to 700 nm": 21, "700 to 1350 nm": 7.8}, "mean_interband_ε2_from_800_to_2500_nm": 6.9}, "structure": {"cell": {"a": 2.954, "c": 11.905}, "sites": [["Ru", "2g", 0, 0, 0.1268], ["Ru", "2g", 0, 0, 0.3831], ["Al", "1c", 0.5, 0.5, 0], ["Al", "2h", 0.5, 0.5, 0.2505], ["Si", "1d", 0.5, 0.5, 0.5]], "relaxed_in": "r²SCAN", "starting_structure": "a calculated one from the Alexandria database"}, "ground_state": {"method": "r²SCAN", "program": "dft", "energy_above_hull_meV_per_atom": 13, "magnetic_order": "none"}, "notes_on_the_results": {"notes": ["The free electrons' plasma energy is 6.95 eV (7.4 across c and 6.0 along c). The plasmon is given for light polarised across c, where the crystal conducts best. With the transitions between bands, the lowest plasmon lies at 1.99 eV, where that polarisation's ε₁ rises through zero and ε₂, with the free electrons' part, is 3.5. With such a loss a zero counts only if its width is under a fifth of its energy, and this one's width is 0.37 eV. By axis, the lowest plasmons are: 1.99 eV across c and none under 8 eV (a zero at 1.97 eV is too damped) along c.", "Up to 8 eV, the mean ε₂ of the transitions between bands has a local peak of 12 at 4.0 eV. For light polarised across c, the ε₂ of the transitions between bands is already over 1 at 0.3 eV, the lowest energy that is looked at, so no onset is given. It is over 1 at the plasmon, so no clear window, in which it would stay under 1, opens there.", "Between 0.5 and 5 eV, a small sphere of it in water absorbs with its most prominent peak at 1.81 eV, where its cross-section for each volume is 62 μm² per μm³ and ε is −3.7 + 2.9i for the polarisation that absorbs most. The sphere's plasmon needs ε₁ near −3.5 and a small ε₂.", "From 4.41 eV to 4.63 eV, ε₁ is negative for one polarisation and positive for another, and that is the widest of several such stretches. But to count as hyperbolic it has to be larger in size than ε₂ in both, and no such range is 0.05 eV wide. Within that stretch it comes nearest at 4.49 eV, where ε is −0.51 + 10i across c and 0.53 + 10i along c.", "The remaining notes are on the crystal's structure and ground state.", "The crystal lies 13 meV per atom above another structure of this formula, one built by analogy with a form of V₃Ru₄Si, in space group R-3m."]}, "run_times": {"this_property": ["r²SCAN single point with independent-particle optics (8 atoms, 576 k-points, 54 empty bands): 26 min on 4 vCPUs (AMD EPYC)."]}}